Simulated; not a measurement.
{"formula": "Mg4AuGa", "space_group": "R-3m", "property": "orbital make-up of the electronic states", "method": {"name": "r²SCAN, with Löwdin's projections of the states", "program": "our DFT code", "known_error": "In our tests on 61 crystals, our DFT code and VASP agreed within 0.05 eV on a centre and 1 point on a share nine times in ten, but another choice of orbitals often changes a share by 10 to 60% of itself, and typically moves a centre by 0.1 eV, or by 0.3 for an early metal's d and 0.7 for a metal's p."}, "notes": ["Our DFT code projects the states on free atoms' orbitals, made orthogonal by Löwdin's method, and our own script averages over energy, so counts and shares are approximate.", "A shell's centre is the mean energy of the middle 80% of its filled states, over all its element's atoms, and its marks are the means around their 10% and 90% points. Its count includes its share of the bonds, so a formally empty shell has one too.", "Energies are from the Fermi level, and states are counted down to −12 eV, or −17 for Ga 4s and Ga 4p. A shell may have gaps between its marks, so its centre is a mean and needn't be a level. Weight in a distant band can pull a mark far out, and the centre too.", "Densities of states are of both spins, and are converged to about 5%, except beside narrow peaks and in dips. Those at the Fermi level are averaged over about 0.1 eV, so beside a steep edge they take in its tail.", "These states are calculated without spin–orbit coupling, which would split Au 5d."], "caution": "Some of these results are doubtful; see the notes after them.", "structure": {"cell": {"a": 4.538, "c": 22.219}, "sites": [["Mg", "6c", 0, 0, 0.1251], ["Mg", "6c", 0, 0, 0.3743], ["Au", "3a", 0, 0, 0], ["Ga", "3b", 0, 0, 0.5]], "relaxed_in": "r²SCAN", "starting_structure": "a calculated one from the Alexandria database"}, "values": {"filled_shells": {"Au 5d": {"electrons_per_atom": 9.8, "centre_eV": -5.09, "lower_mark_eV": -5.4, "upper_mark_eV": -4.8}, "Ga 4s": {"electrons_per_atom": 1.7, "centre_eV": -6.29, "lower_mark_eV": -7.7, "upper_mark_eV": -2.2}, "Ga 4p": {"electrons_per_atom": 3.9, "centre_eV": -1.84, "lower_mark_eV": -3.9, "upper_mark_eV": -0.4}}, "states_at_the_fermi_level_per_eV_per_atom": 0.36, "mean_states_per_eV_per_atom_in_ranges_from_the_fermi_level": {"−1.5 to 0 eV": 0.41, "−0.3 to 0 eV": 0.42, "0 to 0.3 eV": 0.36, "0 to 1.5 eV": 0.33}, "shares_at_the_fermi_level_percent": {"Ga 4p": 38, "Ga 4s": 2, "Au 5d": 1, "the rest": 59}, "states_at_the_fermi_level_per_eV_per_atom_of_its_element": {"Au 5d": 0.023, "Ga 4s": 0.048, "Ga 4p": 0.8}}, "ground_state": {"method": "r²SCAN", "program": "our DFT code", "energy_above_hull_meV_per_atom": 74, "magnetic_order": "none"}, "notes_on_the_results": {"notes": ["Within 1.5 eV of the Fermi level the density of states, per eV and atom and averaged over about 0.1 eV, is highest (0.50) at −0.45 eV. Within 1.5 eV of the Fermi level it is lowest (0.23) at the upper end of that range.", "The rest of the states lies in shells that aren't named, such as most elements' outer s, or in no orbital, as between the atoms. At the Fermi level it is so large that the named shells are a poor description. Most metals' empty p shells aren't projected on, so their neighbours' counts and shares take in part of that weight.", "The remaining notes are on the crystal's structure and ground state.", "The crystal's relaxation moved far from the starting structure.", "The crystal's relaxation began in space group C2/m with 6 atoms in the primitive cell, and ended within 0.03 Å of the higher symmetry of space group R-3m."]}, "run_times": {"this_property": ["Our DFT code, r²SCAN single point with density of states (6 atoms, 10×10×10 k-mesh, 18×18×18 k-mesh for the density of states): 24 s on 16 vCPUs (Intel Xeon)."]}}